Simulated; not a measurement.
{"formula": "KAg2PS4", "space_group": "I-42m", "property": "relaxed structure and ground state", "method": {"name": "r²SCANh", "program": "dft", "in_general": "The crystal is relaxed with density functional theory in a plane-wave PAW code, using r²SCANh, a hybrid of r²SCAN with a tenth of exact exchange, with spin. DFT starts from a learned potential's guess (PET-MAD or PET-OMat) where that lies near the starting structure, and from the starting structure too where the guess goes far. A few collinear magnetic orders are tried wherever a moment survives, and the relaxation keeps the starting symmetry unless such an order lowers it. All this is at 0 K, for perfectly ordered crystals, without zero-point energy, spin–orbit coupling, a Hubbard U or long-range dispersion forces. Here r²SCAN relaxes each crystal first and searches its magnetic orders. r²SCANh then relaxes it again on a coarser k-mesh, and its energy is corrected to the usual mesh by the change that r²SCAN shows between the two. That leaves an error of about 2 meV per atom in an insulator, and up to 20 in a metal. Where both functionals give a crystal no moments and a gap of over 0.15 eV, and r²SCAN shows that the coarser mesh displaces its structure, that is corrected in the same way."}, "values": {"volume_Å3_per_atom": 22.68, "density_g_per_cm3": 3.79, "formation_energy_eV_per_atom": -0.627, "band_gap_eV": 2.28, "least_direct_gap_eV": 2.76, "magnetic_order": "none"}, "structure": {"cell": {"a": 6.633, "c": 8.248}, "sites": [["K", "2a", 0, 0, 0], ["Ag", "4d", 0, 0.5, 0.25], ["P", "2b", 0, 0, 0.5], ["S", "8i", 0.1809, 0.1809, 0.3608]], "relaxed_in": "r²SCANh", "starting_structure": "a measured one from the Crystallography Open Database", "before_relaxation": {"space_group": "I-42m", "cell": {"a": 6.647, "c": 8.169}, "sites": [["K", "2a", 0, 0, 0], ["Ag", "4d", 0, 0.5, 0.25], ["P", "2b", 0, 0, 0.5], ["S", "8i", 0.1813, 0.1813, 0.3602]]}}, "measured": ["Measured at an unlisted temperature: a = 6.647 Å and c = 8.169 Å (Wu and Bensch, Journal of Solid State Chemistry, 2008; COD 1509658). The relaxed volume is 0.5% larger. In the measured cell, the relaxed fractional coordinates put every atom within 0.01 Å of its measured place."], "notes_on_the_results": {"notes": ["Relaxed KAg₂PS₄: space group I-42m, 8 atoms in the primitive cell, 22.68 Å³ per atom, 3.79 g/cm³", "Neighbours: K has 8 S (4 at 3.21 and 4 at 3.43 Å) [KS₈ triangular dodecahedron]. Ag has 4 S at 2.60 Å [AgS₄, with angles of 97 and 139°]. P has 4 S at 2.05 Å. S has 1 P at 2.05 Å, 2 Ag at 2.60 Å and 2 K at 3.21 and 3.43 Å. The shortest K–Ag distance is 3.91 Å.", "Formation energy: −0.627 eV per atom, from bcc K (space group Im-3m), fcc Ag (space group Fm-3m), black P (space group Cmce; measured enthalpies start from red P or else from white P, which lies higher) and orthorhombic S₈ (space group Fddd).", "Magnetism: no moments.", "r²SCAN had relaxed the crystal to 22.67 Å³ per atom.", "Band gap (r²SCANh): 2.28 eV, indirect, from the zone-boundary point k = (0, 0, 1) to Γ. The least direct gap is 2.76 eV, at the zone-boundary point k = (0, 0, 1). On this structure r²SCAN's gap is 1.63 eV, and its least direct gap is 2.13 eV. Here k is in the reciprocal axes of the conventional cell."]}, "run_times": {"this_calculation": ["r²SCAN single point, 4 runs (8 atoms): from 4 s (3×3×3 k-mesh) to 27 s (192 k-points) on 4 vCPUs, summing to 63 s.", "r²SCAN relaxation (8 atoms, 75 k-points, 5 steps): 10 s on 4 vCPUs (Intel Xeon).", "r²SCANh relaxation (8 atoms, 3×3×3 k-mesh, 4 steps): 18 s on 16 vCPUs (AMD EPYC).", "r²SCAN single point with band energies, 2 runs (8 atoms, 75 k-points): 6 s (bands at 13 k-points) and 37 s (bands at 59 k-points) on 4 vCPUs.", "r²SCANh single point with band energies (8 atoms, 75 k-points, bands at 3 k-points): 19 s on 16 vCPUs (AMD EPYC).", "Together these used 18 vCPU-minutes."]}}